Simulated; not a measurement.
{"formula": "Au5Ge2Sb2", "space_group": "C2/m", "property": "Mössbauer parameters", "of": {"nucleus": "121Sb"}, "method": {"name": "r²SCAN", "program": "dft", "known_error": "In our tests its isomer shifts missed 16 measured ones by 0.5 mm/s on average, and its quadrupole couplings missed 83 measured ones of various elements, three of them Sb's, by 10% in the median."}, "notes": ["The parameters are for atoms at rest. Velocities are for the γ ray of 37.13 keV. The coupling is eQVzz, for the ground level's tabulated quadrupole moment Q of −543 mb (Stone, IAEA, INDC(NDS)-0833, 2021).", "The isomer shift is against InSb, from the density at the nucleus by a straight line that is fitted to the measured shifts of 16 sites. In our tests that line put InSb itself at +0.47 mm/s, and not at zero. How well it ranks similar crystals hasn't been tested.", "Spin–orbit coupling is left out, which can move the gradients at and beside Au and Sb. In our tests it moved some heavy elements' by next to nothing, and Bi's in Bi₂Se₃ by over half."], "values": {"sites": {"Sb": {"isomer_shift_mm_per_s": -1.81, "quadrupole_coupling_mm_per_s": -3.82, "Vzz_1e21_V_per_m2": 8.71, "asymmetry": 0.48, "Vzz_axis": "along c"}}}, "structure": {"cell": {"a": 12.719, "b": 4.612, "c": 7.132, "beta": 105.06}, "sites": [["Au", "2a", 0, 0, 0], ["Au", "4i", 0.1812, 0, 0.4979], ["Au", "4i", 0.3863, 0, 0.0584], ["Ge", "4i", 0.1852, 0, 0.8618], ["Sb", "4i", 0.4259, 0, 0.6245]], "relaxed_in": "r²SCAN", "starting_structure": "a calculated one from the Alexandria database"}, "ground_state": {"method": "r²SCAN", "program": "dft", "energy_above_hull_meV_per_atom": 101, "magnetic_order": "none"}, "notes_on_the_results": {"notes": ["By Löwdin's projections, Sb's valence shell holds 1.80 s and 3.42 p electrons, of which the p orbital along the axis of Vzz holds 1.07 electrons, and the two across it 1.18 each on average. These counts move charge from anions to cations, so they compare only between sites with like neighbours, and to about 0.03 electron. In our tests an imbalance of under 0.2 electron followed the gradient poorly. In a few test crystals an s electron was worth about −19 mm/s of shift, and a p electron +1."]}, "run_times": {"this_property": ["r²SCAN single point with electric field gradients, 2 runs (9 atoms): 16 s (972 k-points) and 37 s (2,160 k-points) on 16 vCPUs (AMD EPYC).", "r²SCAN single point (9 atoms, 512 k-points): 20 s on 16 vCPUs (AMD EPYC).", "Together these used 19 vCPU-minutes."]}}